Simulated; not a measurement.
{"formula": "Ta2Pt3Se8", "space_group": "Pbam", "property": "Bader charges", "method": {"name": "r²SCAN, with Bader's analysis of the density", "program": "our DFT code", "known_error": "In our tests on over 100 crystals, our DFT code's and VASP's mean charges of an element differed by 0.01 e in the median, and by about 0.3 e at most, in perchlorates, where our DFT code's match a calculation with all the electrons."}, "notes": ["Sites are numbered by element in the order of the structure's list, and are given only where an element's atoms differ by 0.05 e or more.", "A Bader charge is not an oxidation state: in a salt it's usually smaller, and in an alloy it also counts how the atoms share the space.", "Our own script averages the atoms' charges, and gives any maximum of the density on a bond between two like atoms of a non-metal or metalloid to those atoms.", "The values leave out spin–orbit coupling."], "structure": {"cell": {"a": 11.07, "b": 15.297, "c": 3.587}, "sites": [["Pt", "2a", 0, 0, 0], ["Pt", "4g", 0.1441, 0.2778, 0], ["Ta", "4h", 0.2006, 0.8749, 0.5], ["Se", "4g", 0.0308, 0.8418, 0], ["Se", "4g", 0.2216, 0.9996, 0], ["Se", "4h", 0.0667, 0.3747, 0.5], ["Se", "4h", 0.2347, 0.7085, 0.5]], "relaxed_in": "r²SCAN", "starting_structure": "a calculated one from the Materials Project"}, "values": {"mean_charges_e": {"Pt": -0.08, "Ta": 1.86, "Se": -0.43}, "charges_of_unlike_sites_e": {"Pt1": -0.04, "Pt2": -0.11, "Se1": -0.55, "Se2": -0.58, "Se3": -0.31, "Se4": -0.29}, "mean_basin_volumes_Å3": {"Pt": 20.0, "Ta": 12.8, "Se": 27.2}}, "ground_state": {"method": "r²SCAN", "program": "our DFT code", "energy_above_hull_meV_per_atom": 0, "magnetic_order": "none"}, "notes_on_the_results": {"notes": ["The remaining notes are on the crystal's structure and ground state.", "At its size, the gap in r²SCAN is typically 20 to 40% too narrow, by our tests, and can be under half the real one."]}, "run_times": {"this_property": ["Our DFT code, r²SCAN single point with Bader charges (26 atoms, 72 k-points): 31 s on 16 vCPUs (AMD EPYC)."]}}